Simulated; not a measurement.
{"formula": "K2CePaSe4", "space_group": "P2/m", "property": "orbital make-up of the electronic states", "method": {"name": "r²SCAN+rVV10, with Löwdin's projections of the states", "program": "our DFT code", "known_error": "In our tests on 61 crystals, our DFT code and VASP agreed within 0.05 eV on a centre and 1 point on a share nine times in ten, but another choice of orbitals often changes a share by 10 to 60% of itself, and typically moves a centre by 0.1 eV, or by 0.3 for an early metal's d and 0.7 for a metal's p."}, "notes": ["Our DFT code projects the states on free atoms' orbitals, made orthogonal by Löwdin's method, and our own script averages over energy, so counts and shares are approximate.", "A shell's centre is the mean energy of the middle 80% of its filled states, over all its element's atoms, and its marks are the means around their 10% and 90% points. Its count includes its share of the bonds, so a formally empty shell has one too.", "Energies are from the Fermi level, and states are counted down to −12 eV, or −17 for K 3p, Ce 5d, Pa 6d and Se 4p. A shell may have gaps between its marks, so its centre is a mean and needn't be a level. Weight in a distant band can pull a mark far out, and the centre too.", "In reality the 5f states of Pa are much changed by spin–orbit coupling and by correlation, which are left out, so their figures are only a rough guide.", "Densities of states are of both spins, and are converged to about 5%, except beside narrow peaks and in dips. Those at the Fermi level are averaged over about 0.1 eV, so beside a steep edge they take in its tail.", "The empty d shell of K isn't projected on, though those of Ca, Sr and Ba are. So the other atoms' figures take in part of that weight, and can read up to about a fifth higher than they would beside one of those three.", "The rest of the states lies in shells that aren't named, such as most elements' outer s, or in no orbital, as between the atoms. Most metals' empty p shells aren't projected on, so their neighbours' counts and shares take in part of that weight.", "The d shells of Ce and Pa are wide enough to take in part of the neighbours' states, so their weight in the filled states and at the Fermi level can be too high.", "These states are calculated without spin–orbit coupling, which would split Ce 4f and Se 4p.", "The remaining notes are on the crystal's structure and ground state.", "Few compounds of Pa have been made, so a missing competing phase is likelier than usual.", "r²SCAN leaves the 4f electron of trivalent Ce at the Fermi level, which can make an insulator a metal. A partly filled 4f shell has several states in r²SCAN, and a calculation can end in one that is up to 0.1 eV per atom above the lowest.", "A partly filled 5f shell has several states in r²SCAN, and a calculation can end in one that is up to 0.1 eV per atom above the lowest, with another gap and another ranking of the magnetic orders.", "r²SCAN puts the filled 5f levels of protactinium too high and the empty ones too low, which can close a gap, and then makes its magnetic order unreliable.", "r²SCAN+rVV10 can give a metal moments that are too large, or that the real one lacks, and can choose the wrong order."], "caution": "The crystal's structure or ground state is in some doubt; see the notes after the results.", "values": {"filled_shells": {"K 3p": {"electrons_per_atom": 6.0, "centre_eV": -15.37, "lower_mark_eV": -15.5, "upper_mark_eV": -15.1}, "Ce 5d": {"electrons_per_atom": 1.8, "centre_eV": null, "lower_mark_eV": null, "upper_mark_eV": -2.1}, "Ce 4f": {"electrons_per_atom": 1.3, "centre_eV": -0.9, "lower_mark_eV": -2.7, "upper_mark_eV": -0.5}, "Pa 6d": {"electrons_per_atom": 2.3, "centre_eV": null, "lower_mark_eV": null, "upper_mark_eV": -1.8}, "Pa 5f": {"electrons_per_atom": 1.9, "centre_eV": -0.87, "lower_mark_eV": -3.5, "upper_mark_eV": -0.1}, "Se 4p": {"electrons_per_atom": 4.7, "centre_eV": -3.8, "lower_mark_eV": -4.8, "upper_mark_eV": -3.0}}, "states_at_the_fermi_level_per_eV_per_atom": 0.36, "mean_states_per_eV_per_atom_in_ranges_from_the_fermi_level": {"−1.5 to 0 eV": 0.25, "−0.3 to 0 eV": 0.57, "0 to 0.3 eV": 0.81, "0 to 1.5 eV": 1.75}, "shares_at_the_fermi_level_percent": {"Pa 5f": 36, "Pa 6d": 25, "Ce 4f": 18, "Ce 5d": 11, "Se 4p": 5, "the rest": 6}, "states_at_the_fermi_level_per_eV_per_atom_of_its_element": {"Ce 5d": 0.32, "Ce 4f": 0.51, "Pa 6d": 0.71, "Pa 5f": 1.06, "Se 4p": 0.035}}, "structure": {"cell": {"a": 7.476, "b": 4.283, "c": 7.983, "beta": 108.07}, "sites": [["K", "1a", 0, 0, 0], ["K", "1e", 0.5, 0.5, 0], ["Ce", "1f", 0, 0.5, 0.5], ["Pa", "1g", 0.5, 0, 0.5], ["Se", "2m", 0.2453, 0, 0.716], ["Se", "2n", 0.268, 0.5, 0.2858]], "relaxed_in": "r²SCAN+rVV10", "starting_structure": "a calculated one from the Alexandria database"}, "ground_state": {"method": "r²SCAN+rVV10", "program": "our DFT code", "energy_above_hull_meV_per_atom": 27, "magnetic_order": "ferromagnetic", "kind_of_order_is_decided_in_this_method": false}, "notes_on_the_results": {"notes": ["Part of Ce 5d lies far down, among the s bands, which pull its lower mark down to −11.8 eV, and can pull its centre too, which comes out at −4.55 eV, so neither is given as a value.", "Part of Pa 6d lies far down, among the s bands, which pull its lower mark down to −13.3 eV, and can pull its centre too, which comes out at −5.02 eV, so neither is given as a value.", "Within 1.5 eV of the Fermi level the density of states, per eV and atom and averaged over about 0.1 eV, is highest (3.48) at +1.25 eV. Unaveraged, it is under 0.002, as in a gap or a very light band, from about −2.68 to −0.83 eV.", "The remaining notes are on the crystal's structure and ground state.", "The ground state's moments on protactinium are the spins alone, without the orbital moments that spin–orbit coupling brings. The real moments on protactinium, and their order, may be quite different, or they may vanish.", "The magnetic order is undecided, since the lowest states are too close to rank with confidence.", "Spin–orbit coupling takes the ground state's density of states at the Fermi level from 0.36 to 0.44 per eV per atom."]}, "run_times": {"this_property": ["Our DFT code, r²SCAN+rVV10 single point with density of states (8 atoms, 200 k-points, 1,350-point k-mesh for the density of states, spin-polarised): 8.7 min on 16 vCPUs (Intel Xeon)."]}}